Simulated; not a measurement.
{"formula": "Ba2UTaS6", "space_group": "R-3m", "property": "magnetic ground state among collinear orders", "method": {"name": "r²SCAN+rVV10", "program": "dft", "known_error": "On compounds of Ce, Yb and the actinides in our tests, it told rightly whether a magnet has a net moment or is an antiferromagnet in 29 of 41, and gave moments to 30 of 43 that have no magnetic order. Its competing phases and elements may have used any of our builds. Put on one zero, their energies agreed within 0.13 meV per atom in nine of ten, but about one magnetic run in fifty ended in another state."}, "notes": ["The moments are spins alone, and a site's is that within a sphere whose radius is about 0.4 of its atom's shortest bond.", "A label such as Ta1 counts that element's sites, in the structure's order.", "The values with spin–orbit coupling rest on a further run, with no atom moved and the spins started along c. All the others leave it out. A small change in an actinide's spin doesn't show that the coupling matters little.", "A partly filled 5f shell has several states in r²SCAN, and a calculation can end in one that is up to 0.1 eV per atom above the lowest, with another gap and another ranking of the magnetic orders.", "The moments on uranium are the spins alone, without the orbital moment, which opposes the spin and is usually as large or larger. The real moments on uranium, and their order, may be quite different, or they may vanish.", "r²SCAN puts the filled 5f levels of uranium too high and the empty ones too low, which can close a gap.", "r²SCAN+rVV10 can give a metal moments that are too large, or that the real one lacks, and can choose the wrong order."], "caution": "Some of these results are doubtful; see the notes after them.", "structure": {"cell": {"a": 7.006, "c": 36.064}, "sites": [["Ba", "6c", 0, 0, 0.1302], ["Ba", "6c", 0, 0, 0.2961], ["U", "6c", 0, 0, 0.4151], ["Ta", "3a", 0, 0, 0], ["Ta", "3b", 0, 0, 0.5], ["S", "18h", 0.1623, 0.8377, 0.0392], ["S", "18h", 0.1637, 0.8363, 0.2055]], "relaxed_in": "r²SCAN+rVV10", "starting_structure": "a calculated one from the Alexandria database"}, "values": {"magnetic_order": "antiferromagnetic", "kind_of_order_is_decided_in_this_method": true, "net_moment_μB_per_formula_unit": 0.0, "site_moments_μB": {"U": [1.57, -1.57], "Ta1": [0.51, -0.51], "S1": [0.03, -0.03], "S2": [0.03, -0.03]}, "with_spin_orbit": {"sizes_of_spin_moments_μB": {"U": 1.43, "Ta": {"from": 0.0, "to": 0.48}}}, "without_it_on_the_same_k_points": {"sizes_of_spin_moments_μB": {"U": 1.57, "Ta": {"from": 0.0, "to": 0.51}}}, "list_of_orders": [{"order": "the ground state's order (spins opposed in none of the Ta1–U pairs at 5.01 Å, all of the U–U pairs at 6.09 Å and none at 7.15 Å)", "energy_meV_per_magnetic_atom": -11.7}, {"order": "parallel spins", "energy_meV_per_magnetic_atom": 0}, {"order": "spins opposed in 1/3 of the Ta1–U pairs at 5.01 Å, all of the U–U pairs at 6.09 Å and 2/3 at 7.15 Å (0.4 μB on Ta)", "energy_meV_per_magnetic_atom": 23}]}, "ground_state": {"method": "r²SCAN+rVV10", "program": "dft", "energy_above_hull_meV_per_atom": 62}, "notes_on_the_results": {"notes": ["By their coarse meshes of k-points, the list's energies can be several meV off.", "Spins are parallel out to 5.00 Å, and opposed in all of the U–U pairs at 6.13 Å and in none of the Ta1–Ta1 pairs at 7.01 Å. The spins form (001) layers 3.0 to 6.1 Å apart, three up and three down. The pairs that S bridges at over 140° are Ta–S–U at 5.00 Å (179°), all parallel.", "This is the lowest state found from ten collinear starts. The list's distances and energies, per magnetic atom, are from rougher runs with fewer k-points, on the structure relaxed from parallel spins. With the two compared states relaxed and with the full k-points, this state lies 12.4 meV per magnetic atom below parallel spins. The list leaves out further states, from +34 up. The atoms that count as magnetic here are all of the U and half of the Ta.", "The Ta ions lie on a symmetry axis and, by a rough count from the net moment, may have their d level partly filled, and no run started from a Jahn–Teller distortion that alternates from ion to ion. So r²SCAN+rVV10 could have missed a gap that needs such a distortion, or an order of the orbitals or charges.", "Spin–orbit coupling takes the ground state's density of states at the Fermi level from 0.22 to 0.26 per eV per atom."]}}